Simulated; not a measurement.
{"material": "CdI₂-type PbCl₂ on InSe, parallel", "series": ["One layer on InSe, parallel, on a common lattice: the upper layer changes", "CdI₂-type PbCl₂ on one layer, parallel, on a common lattice: the lower layer changes"], "method": "Plane-wave PAW DFT in VASP, with static nuclei and a dipole correction, for a free-standing stack. It's relaxed in r²SCAN+rVV10 at 380 eV and 9×9 k-points, and again in each of rev-vdW-DF2, optB86b-vdW and LDA, on that method's own lattice. The layers are strained to one lattice, at which their tensions cancel, so there is no moiré. HSE06-D3(BJ) gives single points on the r²SCAN+rVV10 structures, at 350 eV and 6×6 k-points. Levels are generalised Kohn–Sham ones, on the mesh and the lines of symmetry, or for HSE06 on its mesh and at the main method's edges and valleys. Spin–orbit coupling is left out unless it's named, and starts with spin were tried in r²SCAN+rVV10. Each layer's type of structure is assumed, and it may never have been made in that form. The whole upper layer is shifted along the cell's long diagonal, and at each shift only its mean place in the plane is held. Each stacking keeps its symmetry, which in the hollows is threefold. Barriers and stresses are read from a Fourier series through those energies and slopes. Real bilayers switch by moving their walls, so the barrier gives no coercive field. The FFT grids are set by hand, so that compared runs share them, and VASP warns wherever one is under its accurate size.", "definitions": "In the eclipsed stacking the facing anions lie over each other, and the hollow ones are a third and two thirds of the cell's long diagonal from it. A stacking's letters are its planes' sites from the bottom, with capitals for the anions and a space between layers. Two layers are parallel if the sites run the same way from the first plane of each to its second. The binding energy is against the layers alone on the same lattice, per area of one interface, and a spacing is between the facing planes of atoms. The potential's step is the electrostatic potential in the vacuum above less that below, and so is positive where the dipole points up. An electron's vacuum level is that much higher below than above. The polarisation is the dipole per area, which is ε₀ times the step. The moved electrons are those that cross the middle of a gap as the layers are put together.", "known_errors": ["Against measurements, r²SCAN+rVV10's mean absolute error, as a share of their mean, is 16% for the steps of BN's and four dichalcogenides' parallel stacks of 2 to 6 layers (chiefly Wang et al., arXiv:2108.07659, and Cao et al., arXiv:2407.20303; 14 values, mostly too low; 18% in changes between like cases, with 13 of 16 the right way; mark met); 2.8% for a BN bilayer's steps up to 1.7 GPa (arXiv:2609.30491; 5 values, mostly too high; 13% in changes between like cases, with 10 of 10 the right way; mark met); 6% for the splittings at K between the layers of WSe₂ (2 values; 36% in changes between like cases, with 1 of 1 the right way; mark met); 7% for bilayers' shear modes (10 values, mostly too low; 29% in changes between like cases, with 4 of 4 the right way; mark met); 6% for their breathing modes (7 values, mostly too low; 48% in changes between like cases, with 5 of 5 the right way; mark met); 51% for a shear wall's width in WS₂ (Weston et al., arXiv:1911.12664, who don't define it; 1 value, too high; mark missed); 0.3% for hexagonal layers' lattice constants, against their bulk crystals' (11 values, mostly too high; 2.2% in changes between like cases, with 53 of 53 the right way; mark met); 1.6% for the distances between layers' middles, against their bulk crystals' (13 values, mostly too high; 3.4% in changes between like cases, with 67 of 67 the right way; mark met). The marks are our own, and were set beforehand.", "Barriers and binding energies weren't checked against measurements. In an early sample of these bilayers, the bridge's energy differs from the RPA's by 6% (40 cases, and 30% at worst) in r²SCAN+rVV10, and by 77% (40 cases, mostly above, and 124% at worst) in HSE06-D3(BJ). Neither the RPA nor HSE06-D3(BJ) has its own spacings, on which that energy depends steeply.", "The LDA has no long-range dispersion. Its binding energies in an early sample of bilayers differ from r²SCAN+rVV10's by 34% (144 cases, mostly below, and 50% at worst).", "In an early sample, Quantum ESPRESSO differs from VASP by 7% (47 cases, mostly below, and at worst −9.9 against +1.9 mV) in the step, and 11% (56 cases, mostly below, and 18% at worst) in the bridge's energy. Each such percentage is the sum of the differences' sizes over the sum of the values'. A later case can differ by more than the sample's worst.", "A Janus layer's own step differs between the codes through Quantum ESPRESSO's potentials, which were made for PBE. In one MoSSe layer its step is 11% under VASP's with PseudoDojo's and 5% over with SG15's, while harder potentials move VASP's by under 2%.", "Band edges and gaps weren't checked against measurements. These methods' gaps, HSE06's included, are usually under a free layer's quasiparticle gap.", "That coupling would move an edge on those atoms by tenths of an eV, and usually narrow the gap."], "layers_from_the_bottom": [{"layer": "InSe", "structure": "of GaSe's type", "r²SCAN+rVV10": {"own_lattice_constant_A": 4.005, "strain_percent": 1.64, "size_of_its_own_step_V": 0.0}}, {"layer": "CdI₂-type PbCl₂", "structure": "octahedral (T)", "r²SCAN+rVV10": {"own_lattice_constant_A": 4.302, "strain_percent": -5.37, "size_of_its_own_step_V": 0.0}}], "symmetry": "The two hollow stackings aren't related by symmetry, so they can differ in energy, and their dipoles needn't be opposite.", "lattice_constant_A": {"r²SCAN+rVV10": 4.071, "rev-vdW-DF2": 4.101, "optB86b-vdW": 4.086, "LDA": 4.011}, "binding_energy_in_the_lower_hollow_meV_per_A2": {"r²SCAN+rVV10": 12.38, "LDA": 8.75}, "stackings": {"first hollow": {"sites": "AbbA BcA", "spacing_A": {"r²SCAN+rVV10": 3.025, "rev-vdW-DF2": 2.98, "optB86b-vdW": 2.975, "LDA": 2.823}, "potential's_step_mV": {"r²SCAN+rVV10": 85.9, "rev-vdW-DF2": 76.1, "optB86b-vdW": 83.0, "LDA": 97.4, "HSE06-D3(BJ)": 84.4}, "upward_force_left_on_the_upper_layer_eV_per_A_per_cell": {"HSE06-D3(BJ)": -0.055}, "electrons_moved_up_1e12_per_cm2": {"r²SCAN+rVV10": [-1.47]}, "shear_mode_of_rigid_layers_per_cm": {"r²SCAN+rVV10": 13.1, "rev-vdW-DF2": 12.8, "optB86b-vdW": 13.0, "LDA": 13.8}, "breathing_mode_of_rigid_layers_per_cm": {"r²SCAN+rVV10": 24.2, "rev-vdW-DF2": 23.7, "optB86b-vdW": 24.2, "LDA": 25.9}, "gap_eV": {"r²SCAN+rVV10": 1.732, "rev-vdW-DF2": 1.232, "optB86b-vdW": 1.317, "LDA": 1.371, "HSE06": 2.093}, "valence_and_conduction_edges_against_the_vacuum_above_eV": {"r²SCAN+rVV10": [-6.049, -4.317], "rev-vdW-DF2": [-5.982, -4.751], "optB86b-vdW": [-5.954, -4.637], "LDA": [-5.959, -4.588], "HSE06": [-6.282, -4.189]}, "their_places": {"r²SCAN+rVV10": ["0.19 of the way from Γ to K, with 96% and 4% on the layers from the bottom", "Γ, with 91% and 9% on the layers from the bottom"], "HSE06": ["0.19 of the way from Γ to K, with 96% and 4% on the layers from the bottom", "Γ, with 92% and 8% on the layers from the bottom"]}}, "second hollow": {"sites": "AbbA CaB", "energy_over_the_first_hollow_meV_per_cell": {"r²SCAN+rVV10": -6.58, "optB86b-vdW": -7.83, "LDA": -10.42, "HSE06-D3(BJ)": -9.81}, "spacing_A": {"r²SCAN+rVV10": 2.965, "rev-vdW-DF2": 2.898, "optB86b-vdW": 2.901, "LDA": 2.733}, "potential's_step_mV": {"r²SCAN+rVV10": 26.0, "rev-vdW-DF2": 21.0, "optB86b-vdW": 28.2, "LDA": 33.2, "HSE06-D3(BJ)": 25.2}, "upward_force_left_on_the_upper_layer_eV_per_A_per_cell": {"HSE06-D3(BJ)": -0.054}, "electrons_moved_up_1e12_per_cm2": {"r²SCAN+rVV10": [-0.48]}, "shear_mode_of_rigid_layers_per_cm": {"r²SCAN+rVV10": 14.8, "rev-vdW-DF2": 15.0, "optB86b-vdW": 15.1, "LDA": 16.8}, "breathing_mode_of_rigid_layers_per_cm": {"r²SCAN+rVV10": 23.8, "rev-vdW-DF2": 23.8, "optB86b-vdW": 24.1, "LDA": 25.5}, "gap_eV": {"r²SCAN+rVV10": 1.712, "rev-vdW-DF2": 1.207, "optB86b-vdW": 1.293, "LDA": 1.338, "HSE06": 2.073}, "valence_and_conduction_edges_against_the_vacuum_above_eV": {"r²SCAN+rVV10": [-6.1, -4.388], "rev-vdW-DF2": [-6.026, -4.819], "optB86b-vdW": [-5.998, -4.706], "LDA": [-6.004, -4.666], "HSE06": [-6.332, -4.259]}, "their_places": {"r²SCAN+rVV10": ["0.19 of the way from Γ to K, with 95% and 5% on the layers from the bottom", "Γ, with 91% and 9% on the layers from the bottom"], "HSE06": ["0.19 of the way from Γ to K, with 96% and 4% on the layers from the bottom", "Γ, with 91% and 9% on the layers from the bottom"]}}, "bridge": {"sites": "midway between the hollows", "energy_over_the_first_hollow_meV_per_cell": {"r²SCAN+rVV10": 15.4, "LDA": 14.59, "HSE06-D3(BJ)": 20.22}, "spacing_A": {"r²SCAN+rVV10": 3.149, "LDA": 2.957}, "potential's_step_mV": {"r²SCAN+rVV10": 52.7, "LDA": 62.7, "HSE06-D3(BJ)": 53.9}, "upward_force_left_on_the_upper_layer_eV_per_A_per_cell": {"HSE06-D3(BJ)": -0.053}}, "eclipsed": {"sites": "AbbA AbC", "energy_over_the_first_hollow_meV_per_cell": {"r²SCAN+rVV10": 73.12, "optB86b-vdW": 78.09, "LDA": 61.84, "HSE06-D3(BJ)": 103.6}, "spacing_A": {"r²SCAN+rVV10": 3.77, "rev-vdW-DF2": 3.704, "optB86b-vdW": 3.688, "LDA": 3.597}, "potential's_step_mV": {"r²SCAN+rVV10": 21.4, "rev-vdW-DF2": 31.2, "optB86b-vdW": 37.3, "LDA": 30.5, "HSE06-D3(BJ)": 27.5}, "upward_force_left_on_the_upper_layer_eV_per_A_per_cell": {"HSE06-D3(BJ)": -0.049}}}, "sliding_between_the_hollows": {"change_in_the_step_from_the_first_to_the_second_mV": {"r²SCAN+rVV10": -59.9, "rev-vdW-DF2": -55.1, "optB86b-vdW": -54.8, "LDA": -64.2, "HSE06-D3(BJ)": -59.2}, "half_the_change_in_polarisation_pC_per_m": {"r²SCAN+rVV10": 0.265, "rev-vdW-DF2": 0.244, "optB86b-vdW": 0.243, "LDA": 0.284, "HSE06-D3(BJ)": 0.262}, "methods_agree_on_that_change's_sign": "yes", "methods_agree_on_the_lower_hollow": "yes", "barrier_from_the_lower_hollow_meV_per_cell": {"r²SCAN+rVV10": 22.04, "LDA": 25.16}, "barrier_from_the_lower_hollow_meV_per_A2": {"r²SCAN+rVV10": 1.536, "LDA": 1.805}, "barrier_from_the_higher_hollow_meV_per_cell": {"r²SCAN+rVV10": 15.46, "LDA": 14.73}, "largest_shear_stress_out_of_the_lower_hollow_MPa": {"r²SCAN+rVV10": 325.0, "optB86b-vdW": 334.0, "LDA": 392.0}}, "r²SCAN+rVV10_along_the_long_diagonal": {"shift_from_the_eclipsed_stacking_A": [0.0, 1.175, 2.35, 2.938, 3.525, 4.113, 4.701, 5.876], "energy_meV_per_cell": [73.12, 48.5, 0.0, 9.4, 15.4, 5.85, -6.58, 48.03], "spacing_A": [3.77, 3.475, 3.025, 3.103, 3.149, 3.067, 2.965, 3.468], "potential's_step_mV": [21.4, 40.0, 85.9, 72.0, 52.7, 34.2, 26.0, 30.0]}, "r²SCAN+rVV10_structure_in_the_second_hollow": {"cell_A": [[3.5254, -2.0354, 0.0], [3.5254, 2.0354, 0.0], [0.0, 0.0, 26.0]], "fractional_positions": {"Se": "0.0000 0.0000 0.2781; 0.0000 0.0000 0.4810", "In": "0.3333 0.3333 0.3259; 0.3333 0.3333 0.4332", "Cl": "0.6667 0.6667 0.5950; 0.3333 0.3333 0.7227", "Pb": "0.0000 0.0000 0.6587"}}, "run_times": ["r²SCAN+rVV10 relaxation in VASP, 13 runs (3 to 7 atoms): 77 to 501 s each on 8 vCPUs (AMD EPYC, Intel Xeon).", "r²SCAN+rVV10 relaxation in VASP, 8 runs (4 to 7 atoms): 197 to 760 s each on 16 vCPUs (AMD EPYC).", "r²SCAN+rVV10 single point and bands in VASP, 2 runs (7 atoms): 395 to 506 s each on 16 vCPUs (AMD EPYC).", "r²SCAN+rVV10 single points in VASP, 2 runs (7 atoms): 764 to 803 s each on 8 vCPUs (AMD EPYC, Intel Xeon).", "rev-vdW-DF2 relaxation in VASP, 18 runs (3 to 7 atoms): 32 to 414 s each on 8 vCPUs (AMD EPYC, Intel Xeon).", "rev-vdW-DF2 single point and bands in VASP, 2 runs (7 atoms): 145 to 153 s each on 8 vCPUs (Intel Xeon).", "rev-vdW-DF2 single point and bands with spin–orbit coupling in VASP, 2 runs (7 atoms): 437 to 777 s each on 16 vCPUs (AMD EPYC).", "rev-vdW-DF2 single points in VASP, 2 runs (7 atoms): 319 to 389 s each on 8 vCPUs (AMD EPYC, Intel Xeon).", "optB86b-vdW relaxation in VASP, 18 runs (3 to 7 atoms): 22 to 502 s each on 8 vCPUs (AMD EPYC, Intel Xeon).", "optB86b-vdW single point and bands in VASP, 2 runs (7 atoms): 170 to 175 s each on 8 vCPUs (AMD EPYC).", "optB86b-vdW single points in VASP, 2 runs (7 atoms): 373 to 415 s each on 8 vCPUs (AMD EPYC, Intel Xeon).", "LDA relaxation in VASP, 18 runs (3 to 7 atoms): 13 to 568 s each on 8 vCPUs (AMD EPYC, Intel Xeon).", "LDA single point and bands in VASP, 2 runs (7 atoms): 142 to 171 s each on 8 vCPUs (Intel Xeon).", "LDA single points in VASP, 2 runs (7 atoms): 274 to 281 s each on 8 vCPUs (AMD EPYC, Intel Xeon).", "HSE06-D3(BJ) single point in VASP, 4 runs (7 atoms): 367 to 1,062 s each on 32 vCPUs (AMD EPYC, Intel Xeon).", "r²SCAN+rVV10 single points with spin in VASP, 2 runs (7 atoms): 656 to 684 s each on 8 vCPUs (Intel Xeon).", "r²SCAN+rVV10 single points of the layers, together and alone, in VASP, 2 runs (7 atoms): 321 to 369 s each on 8 vCPUs (Intel Xeon)."]}